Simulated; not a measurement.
{"formula": "LiTlSeO4", "space_group": "P6_3", "property": "electric field gradients and quadrupole couplings", "method": {"name": "r²SCAN", "program": "dft", "known_error": "In our tests on 74 crystals, 83 quadrupole couplings of various elements lay typically 10% from the measured ones, and within 25% four times in five, though small ones can be far off."}, "notes": ["The gradients are for atoms at rest. Vzz is the tensor's principal value of largest size. A coupling is the size of eQVzz/h, for the isotope's tabulated quadrupole moment Q (Stone, IAEA, INDC(NDS)-0833, 2021). A site's number counts its element's sites in the structure's order.", "Spin–orbit coupling is left out, which can move the gradients at and beside Tl. In our tests it moved some heavy elements' by next to nothing, and Bi's in Bi₂Se₃ by over half.", "We haven't compared a gradient at Tl with measurement, so the known error doesn't cover it.", "The remaining notes are on the crystal's structure and ground state.", "The gap in r²SCAN is typically 20 to 30% too narrow, by our tests.", "With spin–orbit coupling a gap in r²SCAN is usually too narrow, so it needn't be nearer the real one than the gap without."], "structure": {"cell": {"a": 5.365, "c": 9.21}, "sites": [["Li", "2b", "1/3", "2/3", 0], ["Tl", "2a", 0, 0, 0.1692], ["Se", "2b", "1/3", "2/3", 0.3888], ["O", "2b", "1/3", "2/3", 0.2104], ["O", "6c", 0.0365, 0.653, 0.4466]], "relaxed_in": "r²SCAN", "starting_structure": "a calculated one from the Open Quantum Materials Database"}, "values": {"sites": {"Li": {"Vzz_1e21_V_per_m2": 0.056, "asymmetry": 0.0, "Vzz_axis": "along c (towards a neighbouring O)", "isotope": "7Li", "quadrupole_coupling_size_MHz": 0.054, "highest_NQR_line_MHz": 0.027}, "Tl": {"Vzz_1e21_V_per_m2": -4.76, "asymmetry": 0.0}, "Se": {"Vzz_1e21_V_per_m2": 0.31, "asymmetry": 0.0}, "O1": {"Vzz_1e21_V_per_m2": 16.5, "asymmetry": 0.0, "isotope": "17O", "quadrupole_coupling_size_MHz": 10.2, "highest_NQR_line_MHz": 3.07}, "O2": {"Vzz_1e21_V_per_m2": 17.1, "asymmetry": 0.04, "isotope": "17O", "quadrupole_coupling_size_MHz": 10.6, "highest_NQR_line_MHz": 3.17}}}, "ground_state": {"method": "r²SCAN", "program": "dft", "energy_above_hull_meV_per_atom": 3, "magnetic_order": "none"}, "run_times": {"this_property": ["r²SCAN single point with electric field gradients (14 atoms, 196 k-points): 24 s on 4 vCPUs (Intel Xeon)."]}}